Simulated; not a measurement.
{"formula": "C15H15BrN4", "space_group": "P2_1/m", "property": "relaxed structure and formation energy", "method": {"name": "r²SCAN+rVV10", "program": "dft", "known_error": "On molecular and organic crystals with hydrogen in our tests, none with a Hubbard U, it put 14 formation energies 0.1 eV per atom below their measured enthalpies, and made volumes 5% too small, on average. Its competing phases and elements may have used any of our builds. Put on one zero, their energies agreed within 0.13 meV per atom in nine of ten, but about one magnetic run in fifty ended in another state."}, "notes": ["The hull is built from a list of measured and predicted phases of these elements, in the same method. Most of those were relaxed by a learned potential and then loosely by DFT, which in a few left the potential's cell as it was.", "The formation energy leaves out zero-point energy, which matters with so much hydrogen.", "The cohesive energy is relative to free atoms, and not to free molecules.", "An organic compound can lie far above the hull and still keep, since its bonds change only over high barriers.", "The groups are judged by their atoms' distances, and leave out bonds to metals.", "A label such as C1 counts that element's sites, in the structure's order.", "The formation energy is relative to graphite, H₂ molecules, N₂ molecules and solid Br₂.", "Our list of phases has no other structure of this formula, so none was compared.", "In a crystal of molecules, the gap in r²SCAN+rVV10 was typically 35 to 45% narrower than by G₀W₀ in our tests."], "values": {"formation_energy_eV_per_atom": -0.036, "energy_above_hull_meV_per_atom": 211, "cohesive_energy_eV_per_atom": 4.93, "band_gap_eV": 2.99, "gap_is_direct": false, "least_direct_gap_eV": 3.01, "density_g_per_cm3": 1.6, "volume_Å3_per_atom": 9.83, "magnetic_order": "none", "covalent_groups_of_non_metals_per_formula_unit": {"C15H15N4": 1}, "dimensions_of_bonding": 0, "is_polar": false, "nearest_neighbours_Å": {"C–H": 1.07, "C–N": 1.32, "C–C": 1.35, "H–Br": 2.5}, "neighbours": {"C1": "1 H at 1.08 Å and 2 N at 1.34 Å (N–C–N 108°)", "C2 and C5": "1 H at 1.07 to 1.09 Å, 1 N at 1.33 to 1.39 Å and 1 C at 1.35 to 1.39 Å (N–C–C 107 to 122°)", "C3": "2 N at 1.32 and 1.43 Å and 1 C at 1.40 Å", "C4 and C7": "1 H at 1.08 to 1.09 Å and 2 C at 1.39 to 1.40 Å (C–C–C 119 to 121°)", "C6": "3 C (2 at 1.40 and 1 at 1.50 Å)", "C8": "3 H (1 at 1.09 and 2 at 1.10 Å) and 1 C at 1.50 Å", "H1, H2, H3, H4, H5, H6, H7 and H8": "1 C at 1.07 to 1.10 Å", "N1": "3 C (1 at 1.34, 1 at 1.39 and 1 at 1.43 Å)", "N2": "2 C at 1.32 and 1.33 Å (118° apart)", "Br": "1 H at 2.50 Å"}, "lowest_mixture_of_other_formulas": [{"formula": "C", "share_of_atoms": 0.414}, {"formula": "NH3", "space_group": "P2_13", "share_of_atoms": 0.343, "formation_energy_eV_per_atom": -0.365, "structure_is_from": "the Materials Project"}, {"formula": "NH4Br", "space_group": "P-43m", "share_of_atoms": 0.171, "formation_energy_eV_per_atom": -0.6, "structure_is_from": "the Materials Project"}, {"formula": "CH4", "space_group": "I-43m", "share_of_atoms": 0.071, "formation_energy_eV_per_atom": -0.258, "structure_is_from": "the Materials Project"}], "energy_above_that_mixture_meV_per_atom": 211}, "structure": {"cell": {"a": 6.93, "b": 14.848, "c": 6.767, "beta": 98.85}, "sites": [["C", "2e", 0.1266, 0.25, 0.2612], ["C", "4f", 0.0477, 0.0555, 0.7288], ["C", "4f", 0.075, 0.0847, 0.2337], ["C", "4f", 0.1391, 0.5912, 0.3146], ["C", "4f", 0.1538, 0.7045, 0.9133], ["C", "4f", 0.27, 0.0565, 0.2621], ["C", "4f", 0.2971, 0.5349, 0.3059], ["C", "4f", 0.4405, 0.115, 0.2386], ["H", "2e", 0.2579, 0.25, 0.3705], ["H", "4f", 0.1615, 0.6622, 0.3482], ["H", "4f", 0.1761, 0.0981, 0.7325], ["H", "4f", 0.2601, 0.6574, 0.983], ["H", "4f", 0.4082, 0.1593, 0.1082], ["H", "4f", 0.4438, 0.5627, 0.3277], ["H", "4f", 0.4847, 0.1573, 0.3705], ["H", "4f", 0.4341, 0.5731, 0.7795], ["N", "4f", 0.0225, 0.1771, 0.1952], ["N", "4f", 0.0788, 0.5317, 0.7676], ["Br", "2e", 0.411, 0.25, 0.7301]], "relaxed_in": "r²SCAN+rVV10", "before_relaxation": {"source": "a measured one from the Crystallography Open Database", "space_group": "P2_1/m", "cell": {"a": 6.995, "b": 14.844, "c": 7.026, "beta": 100.7}, "sites": [["C", "2e", 0.1104, 0.25, 0.2651], ["C", "4f", 0.0575, 0.0558, 0.7247], ["C", "4f", 0.0627, 0.0838, 0.2344], ["C", "4f", 0.1288, 0.5914, 0.3142], ["C", "4f", 0.1643, 0.7049, 0.9206], ["C", "4f", 0.2563, 0.0558, 0.2593], ["C", "4f", 0.2845, 0.5358, 0.3031], ["C", "4f", 0.4244, 0.1146, 0.2328], ["H", "2e", 0.218, 0.25, 0.358], ["H", "4f", 0.149, 0.6559, 0.349], ["H", "4f", 0.166, 0.0914, 0.726], ["H", "4f", 0.252, 0.6647, 0.982], ["H", "4f", 0.391, 0.1546, 0.118], ["H", "4f", 0.412, 0.5589, 0.322], ["H", "4f", 0.467, 0.1536, 0.351], ["H", "4f", 0.469, 0.5776, 0.786], ["N", "4f", 0.0096, 0.1771, 0.1953], ["N", "4f", 0.091, 0.5319, 0.7631], ["Br", "2e", 0.4146, 0.25, 0.7182]]}}, "measured": ["Measured at 123 K: a = 6.995 Å, b = 14.844 Å, c = 7.026 Å and β = 100.70° (Riener et al., Inorganic chemistry, 2014; COD 4350693). The relaxed volume is 4.0% smaller. In the measured cell, the relaxed fractional coordinates put every atom but H within 0.13 Å of its measured place, and every H within 0.28 Å. A measured place of H is often rough, above all where it was found with X-rays, which hardly see H and put it too near the atom that it is bonded to."], "notes_on_the_results": {"notes": ["DFT reaches this structure both by itself and after a learned potential has taken the relaxation's first steps. No distortion of lower symmetry was looked for, except any that an order of spins or orbitals brings, so the crystal may be unstable against one.", "The strongest bonds, judged by their lengths, form separate C₁₅H₁₅N₄ groups and single Br atoms, and the shortest contact between those is H–H at 2.33 Å. That joins two of one kind of part, and not parts of different kinds. Between atoms other than H it is C–C at 3.21 Å.", "No moments survive from a start with parallel spins.", "The band gap is indirect, from Γ to the zone-boundary point k = (0.5, 0, −0.5). The least direct gap lies at the zone-boundary point k = (0.5, 0, −0.5). Here k is in the reciprocal axes of the conventional cell."]}, "run_times": {"relaxation_and_ground_state": ["The learned potential PET-MAD, first guess at the structure, which DFT may not use (70 atoms): 40 s on 4 vCPUs (AMD EPYC).", "r²SCAN+rVV10 single point, 2 runs (70 atoms, spin-polarised): 23 s (20 k-points) and 29 s (16 k-points) on 16 vCPUs (Intel Xeon).", "r²SCAN+rVV10 relaxation, 5 runs (70 atoms): from 11 s (16 k-points, 2 steps) to 50 s (20 k-points, 14 steps) on 16 vCPUs (Intel Xeon), summing to 2.8 min.", "r²SCAN+rVV10 single point with band energies, 3 runs (70 atoms, 16 k-points): from 19 s (bands at 10 k-points) to 45 s (bands at 47 k-points) on 16 vCPUs (Intel Xeon), summing to 86 s.", "Together these used 85 vCPU-minutes."]}}